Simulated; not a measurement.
{"formula": "SrBiPuO6", "space_group": "P-31c", "property": "refractive index and optical absorption", "method": {"name": "r²SCAN by independent particles, moved to HSE06's gap, without excitons, local fields, phonons or spin–orbit coupling", "program": "dft", "known_error": "We have no test on magnets, and in our tests on 54 other crystals with direct gaps over 1.2 eV, it missed the refractive index measured below the gap by 3% on average."}, "notes": ["In a magnet one shift for all transitions is crude, and those within an ion's own shell, which colour many such crystals, are missing. With Bi and Pu, spin–orbit coupling could lower the edge by anything from almost nothing to about 1.2 eV, and no value from this spectrum is corrected for that. If p, d or f levels of Bi and Pu form a band edge, spin–orbit coupling mixes them, which can brighten a weak or forbidden transition, though not one that parity forbids, and can shrink the spread between polarisations. r²SCAN misplaces the f levels of Pu, so the transitions from or to them are unreliable.", "Spin–orbit coupling, which is left out, splits a partly filled f shell, and may change the gap and this spectrum markedly.", "The onsets share the error of HSE06's gap. We have no test on such magnets, and in our tests on four magnetic dioxides of actinides HSE06 missed the measured gap by 0.3 eV on average.", "The remaining notes are on the crystal's structure and ground state.", "A partly filled 5f shell has several states in r²SCAN, and a calculation can end in one that is up to 0.1 eV per atom above the lowest, with another gap and another ranking of the magnetic orders.", "r²SCAN puts the filled 5f levels of plutonium too high and the empty ones too low, so the real gap may be much wider than r²SCAN's, as it was by 1.5 to 2 eV in our tests of three dioxides.", "With spin–orbit coupling a gap in r²SCAN is usually too narrow, so it needn't be nearer the real one than the gap without.", "r²SCAN can choose the wrong magnetic order, or give one to a crystal that really has none."], "caution": "Some of these results are doubtful; see the notes after them.", "values": {"refractive_index_at_long_wavelengths": 2.27, "electronic_permittivity": 5.15, "refractive_index_at_589_nm": 2.44, "refractive_index_at_589_nm_by_polarisation": {"across c": 2.58, "along c": 2.15}, "birefringence_at_long_wavelengths": 0.316, "birefringence_at_589_nm": 0.431, "abbe_number": 7.0, "onset_of_direct_absorption_at_1_per_μm_eV": 2.87, "onset_above_band_gap_eV": 0.0, "onset_of_direct_absorption_at_10_per_μm_eV": 2.95, "direct_absorption_at_589_nm_per_μm": 0, "efficiency_of_an_ideal_solar_cell_0.5_μm_thick_by_direct_absorption_percent": 6.1}, "structure": {"cell": {"a": 5.865, "c": 9.989}, "sites": [["Sr", "2b", 0, 0, 0], ["Bi", "2c", "1/3", "2/3", 0.25], ["Pu", "2d", "2/3", "1/3", 0.25], ["O", "12i", 0.0419, 0.3843, 0.6401]], "relaxed_in": "r²SCAN", "starting_structure": "a calculated one from the Alexandria database"}, "ground_state": {"method": "r²SCAN", "program": "dft", "energy_above_hull_meV_per_atom": 88, "magnetic_order": "antiferromagnetic", "kind_of_order_is_decided_in_this_method": false}, "notes_on_the_results": {"notes": ["Every transition is moved up by 0.87 eV, which makes the least direct gap 2.87 eV, as in HSE06. That is also its band gap.", "The transition across r²SCAN's least direct gap is weak: its Kane energy 2|p|²/m is 0.14 eV, as a mean over polarisations (0.22 across c and 0.00 along c). Several states lie at each end, and the Kane energy is summed over those at one end. No transition at that point up to 3.0 eV higher has a mean Kane energy of 1 eV. But absorption is strong just above that gap, so the transition across the least direct gap doesn't describe the edge.", "Some polarisation reaches 1 per μm at 2.87 eV, and at 2.98 eV all of them do, a spread of 0.11 eV. By axis, it is first reached at 2.87 eV across c and 2.98 eV along c.", "Up to 10 eV, the mean ε₂, smoothed by 0.1 eV, has 7 peaks, of which the lowest in energy and the most prominent are 3.8 at 3.1 eV, 4.8 at 3.8 eV, 6.0 at 6.2 eV and 10 at 7.1 eV.", "Sunlight (AM1.5G) offers 2.6 mA/cm² above the band gap of 2.87 eV, of which a film 500 nm thick on a mirror, with no reflection at its front, absorbs 2.6. With only the radiative loss of a perfect absorber with that gap, a film's efficiency would be 6.1%.", "The order of its spins splits polarisations that the given structure makes alike, so the spread of the onsets is unsure, and the birefringence may owe something to that order.", "The remaining notes are on the crystal's structure and ground state.", "The ground state's moments on plutonium are the spins alone, without the orbital moments that spin–orbit coupling brings. The real moments on plutonium, and their order, may be quite different, or they may vanish.", "The magnetic order is undecided, since the lowest states are too close to rank with confidence.", "The ground state's band edges weren't searched for again with spin–orbit coupling, so its gap with that may be too wide."]}, "run_times": {"this_property": ["HSE06 single point with band energies, 2 runs (36 atoms, 12 k-points, bands at 6 k-points, spin-polarised): 24 to 29 min each on 16 vCPUs (Intel Xeon).", "PBEsol+U single point, 2 runs (36 atoms, 4 k-points, spin-polarised): 60 to 69 s each on 4 vCPUs (Intel Xeon).", "PBEsol+U search for the lowest filling of the orbitals (36 atoms, 4 k-points, spin-polarised, light settings): 45 s on 4 vCPUs (Intel Xeon).", "r²SCAN single point with independent-particle optics, 2 runs (36 atoms, 96 k-points, spin-polarised): 7.5 min (1 k-point for the optics, 122 empty bands) and 87 min (189 empty bands, k·p interpolation between the k-points) on 16 vCPUs (Intel Xeon).", "Together these used 40 vCPU-hours."]}}